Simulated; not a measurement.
{"formula": "NpCl2F5", "space_group": "P-1", "property": "altermagnetism and spin splitting", "method": {"name": "r²SCAN+rVV10", "program": "dft", "known_error": "Its classing of a given order agreed with a second analysis for all 137 antiferromagnets in our tests, so it is as sure as the calculated order and structure."}, "notes": ["These values belong to the calculated collinear order, which may well not be the real one, and another order would have others.", "The values leave out spin–orbit coupling.", "The remaining notes are on the crystal's structure and ground state.", "A partly filled 5f shell has several states in r²SCAN, and a calculation can end in one that is up to 0.1 eV per atom above the lowest, with another gap and another ranking of the magnetic orders.", "The moments on neptunium are the spins alone, without the orbital moment, which opposes the spin and is usually as large or larger. The real moments on neptunium, and their order, may be quite different, or they may vanish.", "r²SCAN puts the filled 5f levels of neptunium too high and the empty ones too low, so the real gap may be much wider than r²SCAN's, as it was by 1.5 to 2 eV in our tests of three dioxides.", "r²SCAN+rVV10 can choose the wrong magnetic order, or give one to a crystal that really has none."], "caution": "The crystal's structure or ground state is in some doubt; see the notes after the results.", "structure": {"cell": {"a": 4.52, "b": 4.99, "c": 7.761, "alpha": 100.09, "beta": 84.4, "gamma": 63.28}, "sites": [["Np", "1a", 0, 0, 0], ["Cl", "2i", 0.2511, 0.4114, 0.4681], ["F", "1d", 0.5, 0, 0], ["F", "2i", 0.0123, 1.0636, 0.7535], ["F", "2i", 0.2469, 0.5415, -0.112]], "relaxed_in": "r²SCAN+rVV10", "starting_structure": "a calculated one from the Alexandria database"}, "values": {"is_altermagnet": false, "largest_spin_moment_within_a_sphere_μB": 1.73}, "ground_state": {"method": "r²SCAN+rVV10", "program": "dft", "energy_above_hull_meV_per_atom": 48, "magnetic_order": "antiferromagnetic", "kind_of_order_is_decided_in_this_method": false}, "notes_on_the_results": {"notes": ["In the calculated order, spins are opposed in all of the Np–Np pairs at 4.52 Å and in half at 5.00 Å. The real crystal's pattern can be another.", "It isn't an altermagnet, since a translation takes one spin's atoms to the other's, which makes the two spins' bands the same at every k-point. None of the orders that were searched is one.", "The remaining notes are on the crystal's structure and ground state.", "The crystal's relaxation moved far from the starting structure.", "The magnetic order is undecided, since the lowest states are too close to rank with confidence."]}}